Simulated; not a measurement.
{"material": "TiN(001) on YTaO₄(010) (M′-fergusonite structure)", "family": "metal films on oxides and halides", "design": {"metal": "TiN(001)", "substrate": "YTaO4(010)"}, "interface": "TiN(001) on YTaO₄(010) (M′-fergusonite structure)", "metal_structure": "rock salt", "model": "A clean film on a clean face, at 0 K. It is strained to a common cell with at least six of its atoms to a layer, and never to a smaller one or a multiple of that, even where the two lattices match, so it usually meets the face at many different sites. The work of adhesion is the work to part them, or twice the metal's surface energy if that is less. The contact angle follows from it by the Young–Dupré equation.", "method": "r²SCAN+rVV10 with PAW at 450 eV, in the DFT code. The learned potential PET-MAD searched for the face's reconstruction and the film's placing, and DFT relaxed the lowest that it found, with the ceramic's lower half held and the film's outer layers rigid. There is no dipole correction. Each material's crystal and surface energy, and an insulator's band edges, were calculated once beforehand, and aren't among this design's timed runs.", "check_against_measurements": {"summary": "The work of adhesion was compared with published wetting, mostly read at second hand (Harding 1970, Ogino 1973, Li 1992, Gladkikh 2015, and others). Nearly all is of liquid drops, whose works were divided by 0.78, the median ratio of the liquids' measured tensions to the calculated surface energies. On 46 pairs, changes were 0.73 J/m² off, against 0.84 for predicting none, but changes of substrate alone were no better than predicting none, and Fe, Co and Ni on silica came out about 1 J/m² too low. So the least change is supported only for a change of metal. A single contact angle, fitted to all pairs, does better, at 0.60. Pairs that reacted in the laboratory were left out, though some are allowed here, such as Ti on MgO. The angle was not scored, and the height and the barrier are unchecked. Three pairs that were found later, on Y₂O₃ and BaTiO₃, were missed by 0.4 to 0.6 J/m², and leave those figures nearly as they are. Only 16 of the listed crystals were compared, so the rest are unchecked, as are films of Sb, Bi and compounds.", "properties": {"work of adhesion": {"bar": "missed, with an error in a change of 0.73 J/m² where at most 0.45 was allowed, and 73% of signs right where 80% were needed", "least_change_taken_as_resolved": "0.8 J/m²"}}, "failed": {"a work of adhesion's change between two substrates": "an error in a change of 0.68 J/m², against a bar of 0.45 and 0.60 for predicting no change"}}, "warnings": ["A barrier below about 1 eV may be no barrier at all, since r²SCAN's Fermi level stops near its own conduction edge, which lies up to 0.8 eV below HSE06's.", "There is no Hubbard U, and no spin unless the metal is a magnet, so electrons that pass to the oxide's cations are poorly described.", "The film is perfectly ordered, and none of its elements is let gather at a face. Its contact angle is only formal."], "work_of_adhesion_J_per_m2": 0.74, "work_to_part_J_per_m2": 0.74, "work_to_part_before_sides_relax_J_per_m2": 1.22, "work_to_part_by_PET_MAD_J_per_m2": 0.58, "contact_angle_degrees": 126, "metal_surface_energy_J_per_m2": 1.78, "ceramic_surface_energy_mean_of_both_faces_J_per_m2": 1.03, "first_layer_above_highest_ceramic_atom_angstrom": 2.17, "first_layer_to_nearest_ceramic_atom": {"N–O": {"least_angstrom": 2.59, "mean_angstrom": 2.8}, "N–Y": {"least_angstrom": 2.63, "mean_angstrom": 3.64}, "N–Ta": {"least_angstrom": 3.66, "mean_angstrom": 4.02}, "Ti–O": {"least_angstrom": 2.16, "mean_angstrom": 2.74}, "Ti–Y": {"least_angstrom": 3.33, "mean_angstrom": 3.63}, "Ti–Ta": {"least_angstrom": 3.69, "mean_angstrom": 4.08}}, "in_the_top_angstrom_of_a_cell_of_the_bare_face": "2 O and 1 Y", "area_angstrom2": 80.5, "film_principal_strains": [0.0387, -0.0354], "angle_as_laid_between_film_shortest_in_plane_bond_and_face_shortest_repeat_degrees": 32.2, "k_mesh": [4, 2, 1], "electron_barrier_with_HSE06_edges_eV": 0.61, "ceramic_HSE06_gap_on_its_mesh_eV": 5.75, "barrier_range_over_the_middle_atoms_eV": 0.38, "barrier_definition": "The bulk's HSE06 conduction edge, lined up on the electrostatic potential at the slab's middle atoms, less the slab's r²SCAN+rVV10 Fermi level. The range is the span of those atoms' line-ups. That span is between single sites of a thin, relaxed slab, and isn't the mean's error. In 173 test designs the innermost atoms alone moved the mean by at most about 0.25 eV.", "bulk_HSE06_and_r2SCAN_edges_seconds_on_16_CPUs": 59, "crystals": ["YTaO₄ is indexed in P2/c, with a = 5.103 Å, b = 5.430 Å, c = 5.291 Å, β = 96.4°, as DFT relaxed it. It started from the Crystallography Open Database's entry 1535553, which PET-MAD relaxed first."], "structure_relaxed_by_PET_MAD": {"cell_angstrom": [[-4.72, -5.071, 0.0], [6.434, -10.141, 0.0], [0.0, 0.0, 29.7]], "elements": ["O", "O", "O", "O", "O", "O", "Y", "Y", "Y", "Ta", "Ta", "Ta", "O", "O", "O", "O", "O", "O", "O", "O", "O", "O", "O", "O", "Ta", "Ta", "Ta", "Y", "Y", "Y", "O", "O", "O", "O", "O", "O", "O", "O", "O", "O", "O", "O", "Y", "Y", "Y", "Ta", "Ta", "Ta", "O", "O", "O", "O", "O", "O", "O", "O", "O", "O", "O", "O", "Ta", "Ta", "Ta", "Y", "Y", "Y", "O", "O", "O", "O", "O", "O", "Ti", "Ti", "Ti", "Ti", "Ti", "Ti", "Ti", "Ti", "Ti", "N", "N", "N", "N", "N", "N", "N", "N", "N", "Ti", "Ti", "Ti", "Ti", "Ti", "Ti", "Ti", "Ti", "Ti", "N", "N", "N", "N", "N", "N", "N", "N", "N", "Ti", "Ti", "Ti", "Ti", "Ti", "Ti", "Ti", "Ti", "Ti", "N", "N", "N", "N", "N", "N", "N", "N", "N", "Ti", "Ti", "Ti", "Ti", "Ti", "Ti", "Ti", "Ti", "Ti", "N", "N", "N", "N", "N", "N", "N", "N", "N"], "positions_angstrom": [[-1.434, -8.698, 5.5], [-2.006, -3.627, 5.5], [3.857, -8.698, 5.5], [0.503, -6.514, 5.5], [-0.068, -1.444, 5.5], [1.075, -11.585, 5.5], [1.894, -5.071, 6.436], [-3.397, -5.071, 6.436], [2.466, -10.142, 6.436], [-0.466, -7.606, 6.614], [-1.037, -2.536, 6.614], [4.826, -7.606, 6.614], [0.927, -8.824, 7.355], [0.355, -3.753, 7.355], [1.498, -13.894, 7.355], [-1.858, -6.388, 7.354], [4.005, -11.459, 7.354], [3.434, -6.388, 7.354], [0.199, -1.368, 8.155], [1.342, -11.51, 8.155], [0.771, -6.439, 8.155], [-1.702, -8.773, 8.156], [-2.273, -3.702, 8.156], [3.59, -8.773, 8.156], [1.609, -2.535, 8.85], [2.752, -12.676, 8.85], [2.18, -7.606, 8.85], [-0.18, -10.141, 9.198], [-0.751, -5.071, 9.198], [5.112, -10.141, 9.198], [-2.448, -6.348, 10.042], [3.414, -11.418, 10.042], [2.843, -6.348, 10.042], [0.946, -3.794, 10.042], [2.089, -13.935, 10.042], [1.518, -8.864, 10.042], [-1.123, -8.899, 11.086], [-1.706, -3.826, 10.961], [4.168, -8.827, 11.054], [0.189, -6.387, 11.05], [-0.372, -1.246, 10.96], [0.761, -11.386, 11.088], [1.887, -5.108, 11.767], [-3.398, -5.072, 11.737], [2.472, -10.107, 11.769], [-0.46, -7.63, 12.24], [-1.039, -2.535, 12.098], [4.819, -7.583, 12.244], [0.976, -8.778, 12.987], [0.446, -3.649, 12.751], [1.561, -13.786, 12.95], [-1.92, -6.496, 12.947], [3.912, -11.563, 12.753], [3.384, -6.434, 12.991], [0.142, -1.336, 13.618], [1.35, -11.435, 13.834], [0.778, -6.361, 13.719], [-1.71, -8.847, 13.832], [-2.215, -3.733, 13.623], [3.583, -8.85, 13.729], [1.458, -2.675, 14.322], [2.902, -12.537, 14.325], [2.177, -7.607, 14.386], [-0.182, -10.142, 14.814], [-0.991, -5.231, 14.651], [5.354, -9.982, 14.657], [-2.588, -6.54, 15.618], [3.87, -11.4, 15.388], [3.319, -6.792, 15.651], [0.5, -3.822, 15.384], [2.224, -13.739, 15.623], [1.026, -8.417, 15.646], [-2.913, -6.463, 17.808], [-2.066, -9.289, 18.005], [-1.153, -12.095, 17.818], [-0.279, -14.973, 18.022], [0.666, -17.747, 17.981], [-4.828, -10.382, 18.025], [-3.95, -13.253, 17.821], [1.68, -10.993, 18.009], [2.53, -13.815, 17.807], [-1.065, -7.316, 17.831], [-0.19, -10.138, 17.67], [0.687, -12.959, 17.83], [1.582, -15.798, 17.714], [-3.886, -8.434, 17.917], [-3.018, -11.235, 17.837], [-2.083, -14.113, 17.839], [-1.215, -16.913, 17.917], [-1.962, -4.478, 17.719], [-2.042, -4.531, 19.947], [-1.089, -7.318, 19.962], [-0.194, -10.14, 19.95], [0.7, -12.967, 19.962], [1.654, -15.748, 19.945], [-3.885, -8.399, 20.007], [-3.0, -11.299, 19.982], [-2.104, -14.051, 19.982], [-1.221, -16.953, 20.007], [-2.943, -6.47, 19.924], [-2.044, -9.296, 19.972], [-1.142, -12.108, 19.931], [-0.243, -14.942, 19.979], [0.666, -17.746, 19.961], [-4.86, -10.41, 19.98], [-3.958, -13.242, 19.93], [1.661, -10.985, 19.974], [2.561, -13.81, 19.925], [-2.955, -6.477, 22.087], [-2.05, -9.294, 22.087], [-1.144, -12.111, 22.087], [-0.239, -14.928, 22.087], [0.666, -17.745, 22.087], [-4.862, -10.421, 22.087], [-3.957, -13.238, 22.087], [1.668, -10.984, 22.087], [2.574, -13.801, 22.087], [-1.096, -7.322, 22.087], [-0.191, -10.139, 22.087], [0.714, -12.956, 22.087], [1.62, -15.773, 22.087], [-3.909, -8.449, 22.087], [-3.004, -11.266, 22.087], [-2.098, -14.083, 22.087], [-1.193, -16.9, 22.087], [-2.002, -4.505, 22.087], [-2.002, -4.505, 24.2], [-1.096, -7.322, 24.2], [-0.191, -10.139, 24.2], [0.714, -12.956, 24.2], [1.62, -15.773, 24.2], [-3.909, -8.449, 24.2], [-3.003, -11.266, 24.2], [-2.098, -14.083, 24.2], [-1.193, -16.9, 24.2], [-2.955, -6.477, 24.2], [-2.05, -9.294, 24.2], [-1.144, -12.111, 24.2], [-0.239, -14.928, 24.2], [0.666, -17.745, 24.2], [-4.862, -10.421, 24.2], [-3.957, -13.238, 24.2], [1.668, -10.984, 24.2], [2.574, -13.801, 24.2]]}, "structure_relaxed_by_DFT": {"cell_angstrom": [[-4.72, -5.071, 0.0], [6.434, -10.141, 0.0], [0.0, 0.0, 29.7]], "elements": ["O", "O", "O", "O", "O", "O", "Y", "Y", "Y", "Ta", "Ta", "Ta", "O", "O", "O", "O", "O", "O", "O", "O", "O", "O", "O", "O", "Ta", "Ta", "Ta", "Y", "Y", "Y", "O", "O", "O", "O", "O", "O", "O", "O", "O", "O", "O", "O", "Y", "Y", "Y", "Ta", "Ta", "Ta", "O", "O", "O", "O", "O", "O", "O", "O", "O", "O", "O", "O", "Ta", "Ta", "Ta", "Y", "Y", "Y", "O", "O", "O", "O", "O", "O", "Ti", "Ti", "Ti", "Ti", "Ti", "Ti", "Ti", "Ti", "Ti", "N", "N", "N", "N", "N", "N", "N", "N", "N", "Ti", "Ti", "Ti", "Ti", "Ti", "Ti", "Ti", "Ti", "Ti", "N", "N", "N", "N", "N", "N", "N", "N", "N", "Ti", "Ti", "Ti", "Ti", "Ti", "Ti", "Ti", "Ti", "Ti", "N", "N", "N", "N", "N", "N", "N", "N", "N", "Ti", "Ti", "Ti", "Ti", "Ti", "Ti", "Ti", "Ti", "Ti", "N", "N", "N", "N", "N", "N", "N", "N", "N"], "positions_angstrom": [[-1.434, -8.698, 5.5], [-2.006, -3.627, 5.5], [3.857, -8.698, 5.5], [0.503, -6.514, 5.5], [-0.068, -1.444, 5.5], [1.075, -11.585, 5.5], [1.894, -5.071, 6.436], [-3.397, -5.071, 6.436], [2.466, -10.142, 6.436], [-0.466, -7.606, 6.614], [-1.037, -2.536, 6.614], [4.826, -7.606, 6.614], [0.927, -8.824, 7.355], [0.355, -3.753, 7.355], [1.498, -13.894, 7.355], [-1.858, -6.388, 7.354], [4.005, -11.459, 7.354], [3.434, -6.388, 7.354], [0.199, -1.368, 8.155], [1.342, -11.51, 8.155], [0.771, -6.439, 8.155], [-1.702, -8.773, 8.156], [-2.273, -3.702, 8.156], [3.59, -8.773, 8.156], [1.609, -2.535, 8.85], [2.752, -12.676, 8.85], [2.18, -7.606, 8.85], [-0.18, -10.141, 9.198], [-0.751, -5.071, 9.198], [5.112, -10.141, 9.198], [-2.448, -6.348, 10.042], [3.414, -11.418, 10.042], [2.843, -6.348, 10.042], [0.946, -3.794, 10.042], [2.089, -13.935, 10.042], [1.518, -8.864, 10.042], [-1.12, -8.894, 11.052], [-1.701, -3.834, 10.926], [4.175, -8.835, 11.012], [0.184, -6.379, 11.01], [-0.374, -1.239, 10.926], [0.76, -11.392, 11.053], [1.895, -5.112, 11.802], [-3.398, -5.071, 11.783], [2.464, -10.102, 11.802], [-0.464, -7.616, 12.237], [-1.038, -2.536, 12.088], [4.822, -7.598, 12.239], [0.995, -8.751, 12.918], [0.491, -3.61, 12.669], [1.579, -13.785, 12.922], [-1.941, -6.499, 12.921], [3.866, -11.604, 12.669], [3.363, -6.462, 12.919], [0.1, -1.347, 13.588], [1.336, -11.426, 13.8], [0.739, -6.354, 13.677], [-1.697, -8.857, 13.8], [-2.178, -3.726, 13.589], [3.619, -8.859, 13.681], [1.436, -2.71, 14.292], [2.922, -12.504, 14.292], [2.178, -7.606, 14.335], [-0.182, -10.141, 14.908], [-1.062, -5.265, 14.718], [5.42, -9.95, 14.72], [-2.684, -6.536, 15.569], [3.917, -11.383, 15.33], [3.317, -6.815, 15.591], [0.447, -3.837, 15.33], [2.315, -13.743, 15.571], [1.034, -8.392, 15.59], [-2.934, -6.46, 17.723], [-2.061, -9.276, 17.878], [-1.151, -12.104, 17.727], [-0.283, -14.975, 17.898], [0.669, -17.743, 17.865], [-4.811, -10.369, 17.898], [-3.943, -13.241, 17.726], [1.686, -10.999, 17.879], [2.559, -13.814, 17.724], [-1.076, -7.316, 17.735], [-0.187, -10.137, 17.54], [0.701, -12.958, 17.735], [1.576, -15.796, 17.594], [-3.88, -8.422, 17.845], [-3.012, -11.23, 17.757], [-2.083, -14.115, 17.758], [-1.215, -16.923, 17.846], [-1.951, -4.478, 17.596], [-2.029, -4.53, 19.832], [-1.082, -7.307, 19.838], [-0.188, -10.137, 19.811], [0.707, -12.968, 19.838], [1.654, -15.744, 19.832], [-3.883, -8.392, 19.905], [-2.995, -11.298, 19.88], [-2.1, -14.047, 19.88], [-1.212, -16.952, 19.905], [-2.942, -6.469, 19.837], [-2.041, -9.288, 19.858], [-1.137, -12.109, 19.831], [-0.24, -14.936, 19.859], [0.67, -17.743, 19.855], [-4.855, -10.409, 19.859], [-3.958, -13.236, 19.83], [1.665, -10.986, 19.858], [2.567, -13.805, 19.837], [-2.952, -6.475, 21.98], [-2.047, -9.292, 21.98], [-1.141, -12.109, 21.98], [-0.236, -14.926, 21.98], [0.67, -17.743, 21.98], [-4.859, -10.419, 21.98], [-3.954, -13.236, 21.98], [1.671, -10.982, 21.98], [2.577, -13.799, 21.98], [-1.093, -7.32, 21.98], [-0.188, -10.137, 21.98], [0.718, -12.954, 21.98], [1.623, -15.771, 21.98], [-3.906, -8.447, 21.98], [-3.0, -11.264, 21.98], [-2.095, -14.081, 21.98], [-1.19, -16.898, 21.98], [-1.999, -4.503, 21.98], [-1.999, -4.503, 24.093], [-1.093, -7.32, 24.093], [-0.188, -10.137, 24.093], [0.718, -12.954, 24.093], [1.623, -15.771, 24.093], [-3.906, -8.447, 24.093], [-3.0, -11.264, 24.093], [-2.095, -14.081, 24.093], [-1.19, -16.898, 24.093], [-2.952, -6.475, 24.093], [-2.047, -9.292, 24.093], [-1.141, -12.109, 24.093], [-0.236, -14.926, 24.093], [0.67, -17.743, 24.093], [-4.859, -10.419, 24.093], [-3.954, -13.236, 24.093], [1.671, -10.982, 24.093], [2.577, -13.799, 24.093]]}, "run_times": ["search of a film's placings with PET-MAD (144 atoms): 146 s on 16 vCPUs (Intel Xeon).", "r²SCAN+rVV10 relaxation of a slab, 5 runs (72 to 144 atoms): 36 to 393 s each on 16 vCPUs (AMD EPYC, Intel Xeon).", "r²SCAN+rVV10 levels of a slab (144 atoms): 125 s on 16 vCPUs (Intel Xeon)."]}